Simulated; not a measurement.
{"material": "amorphous SiO₂/largely crystalline HfO₂ with an oxide layer of 50% In and 50% Nb", "family": "dipole layers between amorphous silica and largely crystalline hafnia", "design": {"dopant": "Nb", "codopant": "In", "share": 50}, "added_cations_1e14_per_cm2": {"In": 3.63, "Nb": 3.63}, "method": "Learned potentials made this structure. NEP89 quenched the two films, and PET-MAD relaxed them, and then, with every mass set to 25 u, melted the middle of the stack at 5000 K, held it at 3200 K for 4.5 ps, cooled it to 1400 K in 9 ps and then to 100 K, and relaxed it. r²SCAN at 500 eV (PAW, Γ point, dipole correction) then relaxed it for up to 12 steps, towards 0.12 eV/Å. Atoms tagged 0 stayed where the potentials put them, and those tagged 2 moved as one body. The undoped stacks' and crystalline oxides' values were calculated beforehand in the DFT code, with the same PAW files. A threshold shift is the vacuum step of a blank, which is the same stack with a layer of HfO₂, less this stack's.", "check_against_measurements": "This method missed its check: for six elements, differences between mean shifts were 0.32 V off, where 0.25 was allowed and predicting no change gives 0.44. That supports a large change's direction, and not its size. The other quantities are unchecked. No measured shift was compared for In. No measured shift was compared for Nb.", "limits": "There is no silicon channel, gate metal or fixed charge, and the layer was put at the interface by hand. The potentials have no explicit long-range electrostatics. PET-MAD's energies favour large dipoles more than r²SCAN's do, so it probably exaggerates differences between layers. The slab's free faces can set its gap. The melt's height is fixed by an assumed volume for each oxide, which the added thickness mostly repeats.", "note": "This is one small glass. Its step scatters from glass to glass by 0.6 to 1.2 V, depending on the layer, so only the mean of many is a prediction. A state's shares are as the DFT code divides it among the atoms, and another division would give other shares.", "zero_of_the_shifts": "The blank only adds HfO₂ to HfO₂, which should shift nothing, yet its vacuum step lies 0.26 ± 0.05 V from that of the stack with no layer, for an unknown cause. So the zero of these shifts is unsure by about that much, and those from the blank were mostly more negative than the measured ones. This layer's mean shift is negative from the blank and positive from the stack with no layer, so the calculation doesn't show which way it moves a threshold.", "threshold_shift_of_all_cells_V": {"mean": -0.036, "standard_error": 0.068, "cells": 126, "mean_from_the_stack_with_no_layer": 0.229}, "r2SCAN": {"vacuum_step_hafnia_less_silica_eV": -1.212, "slab_gap_eV": 2.887, "highest_filled_state_shares": {"O": 0.94, "Si": 0.0, "Hf": 0.0, "Nb": 0.02, "In": 0.04}, "lowest_empty_state_shares": {"O": 0.39, "Si": 0.01, "Hf": 0.04, "Nb": 0.35, "In": 0.22}, "threshold_shift_V": -0.308, "largest_force_left_eV_per_angstrom": 1.394, "dopants": {"In": {"effective_coordination_number": 4.74, "oxygen_bond_angstrom": 2.115, "share_of_its_oxygens_on_Si": 0.18, "share_of_its_oxygens_on_Hf": 0.53}, "Nb": {"effective_coordination_number": 4.6, "oxygen_bond_angstrom": 1.927, "share_of_its_oxygens_on_Si": 0.15, "share_of_its_oxygens_on_Hf": 0.65}}, "Si_O_Si_bridges": 46, "oxygens_on_one_Si": 4, "O_O_bonds": 0}, "structure_from_the_learned_potentials": {"cell_angstrom": [10.5, 10.5, 30.0], "elements": "O Si O Si O O O Si O O Si Si O O Si Si O Si O Si O O O O O O Si O O Si Si O Si O O O O O O O O O Si O Si Si Si Si O O O O O O O O Si Si O O O O Si Si O O Si O O O O Si O O Hf O Hf O O O O O O O Hf Hf O Hf O O O O O O O O O O O Hf O Hf O O O Hf Hf O Hf O Hf O O O O Hf O O O O O Hf Hf Hf O Hf O Hf O O O O O Hf Hf O Hf Hf Hf O Hf O Hf O O O O Nb O O In O O O O O In In O Nb Nb O O O In O O Nb", "tags": "100110101110011100010110001110011100100000011001011110001000101100111110121121111111111222122111222222212111222122212121222111112221211222211122111111111111111111111111", "positions_angstrom": [[5.542, 1.099, 12.001], [8.084, 5.656, 6.849], [2.458, 1.23, 8.045], [0.894, 1.733, 12.059], [4.098, 6.182, 10.187], [4.621, 7.228, 5.754], [2.549, 3.266, 10.045], [8.967, 0.831, 7.433], [4.097, 7.425, 12.505], [5.815, 8.118, 10.669], [3.034, 3.632, 11.549], [7.81, 8.662, 7.05], [7.625, 8.585, 8.684], [8.463, 6.697, 10.909], [3.181, 6.528, 11.491], [6.605, 9.178, 9.762], [8.011, 5.58, 8.477], [2.859, 3.557, 6.016], [8.404, 7.239, 6.522], [8.231, 6.464, 12.521], [5.014, 1.647, 7.492], [8.865, 7.606, 13.417], [9.953, 2.552, 12.199], [6.356, 9.006, 6.418], [0.539, 3.223, 8.214], [4.599, 8.04, 8.217], [5.882, 2.565, 11.358], [9.318, 4.303, 10.342], [6.588, 6.546, 12.693], [5.016, 5.669, 6.168], [3.93, 6.607, 8.644], [7.418, 10.091, 10.832], [1.236, 7.396, 9.469], [2.718, 5.12, 12.107], [9.648, 1.973, 6.485], [4.716, 5.544, 7.746], [0.989, 1.083, 10.545], [10.43, 6.488, 9.201], [6.643, 5.344, 6.084], [5.637, 10.237, 9.007], [2.336, 6.854, 8.401], [2.965, 3.714, 7.627], [6.07, 1.26, 8.639], [7.339, 3.143, 11.747], [5.664, 7.784, 12.25], [10.417, 3.417, 6.695], [4.815, 8.59, 6.688], [0.12, 9.667, 13.081], [9.85, 0.458, 8.728], [10.183, 9.58, 11.459], [7.855, 0.822, 13.005], [2.134, 2.674, 12.479], [1.843, 7.272, 10.979], [3.967, 4.629, 5.421], [7.546, 1.38, 7.991], [0.984, 8.976, 9.293], [6.732, 0.033, 12.23], [3.644, 0.997, 6.903], [3.87, 9.921, 6.473], [9.304, 4.615, 6.464], [4.633, 3.49, 11.747], [1.226, 3.705, 5.712], [9.054, 5.784, 9.709], [8.865, 3.706, 11.78], [8.76, 9.914, 6.645], [3.258, 1.998, 5.656], [0.192, 10.247, 9.983], [6.181, 9.18, 13.019], [5.912, 2.369, 9.768], [8.801, 4.955, 12.831], [9.556, 10.153, 14.234], [2.073, 2.758, 8.58], [10.357, 2.385, 19.076], [3.205, 9.03, 22.757], [6.702, 6.187, 20.451], [3.121, 10.092, 18.934], [1.453, 7.916, 23.043], [1.586, 8.438, 16.968], [10.182, 7.564, 18.983], [7.078, 2.691, 14.821], [2.554, 6.306, 15.662], [8.411, 7.64, 20.903], [4.924, 5.11, 20.651], [9.533, 8.148, 16.256], [3.131, 0.961, 20.482], [10.24, 0.93, 20.477], [4.924, 2.405, 20.896], [10.203, 0.003, 24.145], [8.452, 4.1, 24.572], [4.951, 4.1, 24.579], [0.071, 5.74, 15.451], [8.455, 1.295, 24.52], [1.455, 9.354, 24.569], [1.415, 10.304, 20.711], [6.544, 2.154, 18.917], [8.456, 5.109, 20.686], [10.202, 9.03, 22.756], [8.452, 9.352, 24.571], [4.952, 6.543, 24.522], [3.204, 5.25, 24.148], [10.2, 1.253, 22.561], [3.205, 10.5, 24.148], [1.45, 6.544, 24.514], [6.673, 4.729, 18.893], [1.449, 1.296, 24.518], [1.41, 8.862, 19.104], [10.177, 6.202, 20.404], [8.397, 2.339, 20.864], [6.703, 0.001, 24.148], [3.205, 3.78, 22.757], [8.451, 2.665, 23.046], [4.906, 10.41, 20.708], [6.699, 3.781, 22.758], [3.205, 1.254, 22.566], [4.953, 9.351, 24.575], [8.406, 3.565, 19.242], [6.698, 6.504, 22.566], [9.917, 2.702, 15.095], [6.7, 9.032, 22.756], [4.766, 3.158, 17.105], [10.202, 6.503, 22.561], [8.452, 7.916, 23.045], [6.701, 5.249, 24.15], [3.215, 6.242, 20.396], [5.046, 7.624, 20.777], [8.548, 8.902, 19.299], [10.189, 10.07, 18.869], [4.891, 3.583, 19.222], [1.456, 4.102, 24.571], [3.204, 6.504, 22.564], [4.956, 1.294, 24.524], [4.998, 5.875, 16.848], [8.454, 6.542, 24.515], [9.924, 4.163, 16.479], [4.852, 9.016, 19.165], [10.204, 3.778, 22.756], [4.953, 7.913, 23.047], [1.454, 2.665, 23.044], [10.204, 5.25, 24.145], [1.454, 2.382, 20.939], [6.698, 0.878, 20.494], [8.453, 2.964, 17.327], [4.952, 2.663, 23.048], [6.701, 1.255, 22.564], [8.507, 10.324, 20.769], [8.138, 5.339, 16.46], [10.07, 4.792, 18.691], [0.584, 7.525, 15.543], [1.41, 5.016, 20.502], [7.082, 7.327, 18.689], [6.559, 2.147, 16.773], [3.19, 4.832, 18.788], [1.392, 3.716, 17.167], [6.762, 9.89, 19.035], [1.064, 0.499, 13.076], [6.682, 7.628, 15.62], [8.069, 8.878, 14.894], [3.634, 7.712, 16.601], [1.488, 7.581, 20.836], [6.778, 6.414, 16.965], [8.5, 1.548, 14.651], [4.994, 8.979, 17.2], [3.23, 7.55, 18.881], [0.907, 8.425, 13.841], [3.274, 4.565, 16.567], [3.025, 2.397, 19.041], [7.695, 0.384, 15.96], [1.429, 3.55, 19.19]]}, "structure_after_r2SCAN": {"cell_angstrom": [10.5, 10.5, 30.0], "elements": "O Si O Si O O O Si O O Si Si O O Si Si O Si O Si O O O O O O Si O O Si Si O Si O O O O O O O O O Si O Si Si Si Si O O O O O O O O Si Si O O O O Si Si O O Si O O O O Si O O Hf O Hf O O O O O O O Hf Hf O Hf O O O O O O O O O O O Hf O Hf O O O Hf Hf O Hf O Hf O O O O Hf O O O O O Hf Hf Hf O Hf O Hf O O O O O Hf Hf O Hf Hf Hf O Hf O Hf O O O O Nb O O In O O O O O In In O Nb Nb O O O In O O Nb", "tags": "100110101110011100010110001110011100100000011001011110001000101100111110121121111111111222122111222222212111222122212121222111112221211222211122111111111111111111111111", "positions_angstrom": [[5.614, 1.023, 12.048], [8.084, 5.656, 6.849], [2.458, 1.23, 8.045], [0.855, 1.606, 12.084], [4.085, 6.136, 10.176], [4.621, 7.228, 5.754], [2.545, 3.186, 10.061], [8.967, 0.831, 7.433], [4.089, 7.332, 12.471], [5.761, 8.11, 10.624], [3.019, 3.515, 11.575], [7.81, 8.662, 7.05], [7.625, 8.585, 8.684], [8.577, 6.697, 10.989], [3.143, 6.437, 11.477], [6.577, 9.155, 9.731], [8.011, 5.58, 8.477], [2.859, 3.557, 6.016], [8.404, 7.239, 6.522], [8.18, 6.296, 12.528], [5.014, 1.647, 7.492], [8.718, 7.208, 13.753], [10.007, 2.521, 12.046], [6.356, 9.006, 6.418], [0.539, 3.223, 8.214], [4.599, 8.04, 8.217], [5.874, 2.5, 11.387], [9.296, 4.298, 10.304], [6.559, 6.412, 12.486], [5.016, 5.669, 6.168], [3.93, 6.607, 8.644], [7.44, 10.038, 10.771], [1.236, 7.391, 9.47], [2.65, 5.015, 12.041], [9.648, 1.973, 6.485], [4.716, 5.544, 7.746], [1.038, 0.916, 10.611], [10.43, 6.488, 9.201], [6.643, 5.344, 6.084], [5.637, 10.237, 9.007], [2.336, 6.854, 8.401], [2.965, 3.714, 7.627], [6.07, 1.26, 8.639], [7.352, 3.062, 11.685], [5.641, 7.694, 12.182], [10.417, 3.417, 6.695], [4.815, 8.59, 6.688], [-0.082, 9.536, 13.122], [9.85, 0.458, 8.728], [10.065, 9.515, 11.461], [8.055, 0.74, 12.857], [2.174, 2.469, 12.478], [1.842, 7.239, 10.973], [3.967, 4.629, 5.421], [7.546, 1.38, 7.991], [0.984, 8.976, 9.293], [6.826, -0.024, 12.185], [3.644, 0.997, 6.903], [3.87, 9.921, 6.473], [9.304, 4.615, 6.464], [4.614, 3.394, 11.816], [1.226, 3.705, 5.712], [9.059, 5.791, 9.718], [8.873, 3.616, 11.711], [8.76, 9.914, 6.645], [3.258, 1.998, 5.656], [0.138, 10.19, 10.003], [6.271, 9.084, 12.949], [5.834, 2.319, 9.796], [8.771, 4.814, 12.813], [9.277, 9.766, 14.332], [2.073, 2.758, 8.58], [9.865, 1.546, 18.79], [2.731, 8.068, 22.469], [6.259, 5.268, 20.156], [2.72, 9.171, 18.624], [0.979, 6.953, 22.755], [1.013, 7.762, 16.649], [9.776, 6.692, 18.717], [6.72, 2.258, 14.552], [2.256, 5.272, 15.21], [7.964, 6.713, 20.576], [4.444, 4.202, 20.43], [8.596, 7.862, 16.441], [2.688, 0.036, 20.192], [9.769, 0.037, 20.175], [4.448, 1.46, 20.6], [9.73, -0.96, 23.857], [7.978, 3.138, 24.284], [4.477, 3.137, 24.291], [-0.363, 5.592, 15.542], [7.981, 0.332, 24.232], [0.981, 8.392, 24.281], [0.978, 9.38, 20.433], [6.167, 1.299, 18.624], [7.982, 4.161, 20.47], [9.728, 8.068, 22.468], [7.978, 8.39, 24.283], [4.479, 5.58, 24.234], [2.73, 4.288, 23.86], [9.726, 0.29, 22.273], [2.731, 9.537, 23.86], [0.976, 5.582, 24.226], [6.201, 3.786, 18.72], [0.975, 0.333, 24.23], [0.95, 7.987, 18.888], [9.681, 5.319, 20.138], [7.948, 1.404, 20.588], [6.229, -0.962, 23.86], [2.732, 2.818, 22.469], [7.977, 1.702, 22.758], [4.465, 9.478, 20.434], [6.225, 2.819, 22.47], [2.731, 0.291, 22.278], [4.48, 8.389, 24.287], [7.936, 2.688, 18.996], [6.224, 5.542, 22.278], [9.581, 2.555, 14.838], [6.227, 8.069, 22.468], [4.211, 2.282, 16.897], [9.729, 5.54, 22.273], [7.978, 6.953, 22.757], [6.228, 4.287, 23.862], [2.723, 5.317, 20.11], [4.54, 6.702, 20.48], [8.103, 8.004, 18.899], [9.773, 9.214, 18.587], [4.443, 2.707, 19.002], [0.982, 3.14, 24.283], [2.73, 5.541, 22.276], [4.482, 0.332, 24.236], [4.651, 5.002, 16.52], [7.98, 5.579, 24.227], [9.414, 3.87, 16.357], [4.412, 8.059, 18.917], [9.73, 2.816, 22.468], [4.479, 6.951, 22.758], [0.981, 1.702, 22.756], [9.73, 4.288, 23.856], [0.981, 1.433, 20.653], [6.25, -0.039, 20.17], [8.054, 2.361, 16.913], [4.478, 1.701, 22.76], [6.228, 0.293, 22.276], [8.046, 9.397, 20.412], [7.633, 4.946, 16.29], [9.492, 4.025, 18.473], [-0.404, 7.409, 15.365], [0.934, 4.093, 20.194], [6.573, 6.471, 18.438], [6.064, 1.65, 16.474], [2.782, 3.934, 18.538], [0.855, 3.065, 16.981], [6.275, 9.003, 18.7], [0.782, 0.422, 13.187], [6.163, 7.052, 14.975], [7.393, 8.664, 14.836], [2.977, 6.772, 16.297], [1.017, 6.648, 20.584], [6.164, 6.037, 16.514], [8.254, 1.277, 14.677], [4.669, 7.641, 16.947], [2.665, 6.639, 18.576], [0.643, 8.221, 13.786], [2.855, 3.707, 16.264], [2.522, 1.482, 18.753], [7.17, -0.008, 15.773], [0.984, 2.646, 18.878]]}, "run_times": ["melt and quench of 2 cells with the learned potential PET-MAD, 64 runs (168 atoms): 4,223 to 6,777 s each on 4 vCPUs (AMD EPYC).", "r²SCAN relaxation, 127 runs (168 atoms): 143 to 1,041 s each on 16 vCPUs (AMD EPYC, Intel Xeon).", "HSE06 single point, 4 runs (168 atoms): 606 to 761 s each on 16 vCPUs (AMD EPYC, Intel Xeon)."]}